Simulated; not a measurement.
{"formula": "Ag3GeO4", "space_group": "P-43n", "property": "plasma frequency and Fermi velocity", "method": {"name": "r²SCAN", "program": "The DFT code and BoltzTraP2 26.3.1", "known_error": "In our tests on 28 metals, its plasma frequencies missed the measured ones by 13% in the median and were mostly too high, most of all in the magnets Fe and FeSn, at 1.7 and 2.6 times the measured."}, "notes": ["BoltzTraP2 interpolated the bands from 110 irreducible k-points. The sums over the Fermi surface are at 300 K, without spin–orbit coupling. The plasma frequency is Drude's, unscreened. All electrons are taken to have one mean free path λ, which isn't calculated. Correlations that make electrons heavier are left out.", "These are the figures of the magnetic order that is given, and can change much with that order.", "The remaining notes are on the crystal's structure and ground state.", "Without a U, r²SCAN can turn an insulating oxide or halide with moments into a metal.", "r²SCAN can give a metal moments that are too large, or that the real one lacks, and can choose the wrong order."], "caution": "The crystal's structure or ground state is in some doubt; see the notes after the results.", "structure": {"cell": {"a": 6.029}, "sites": [["Ag", "6c", 0.25, 0.5, 0], ["Ge", "2a", 0, 0, 0], ["O", "8e", 0.1696, 0.1696, 0.1696]], "relaxed_in": "r²SCAN", "starting_structure": "a calculated one, made by putting other elements into a structure from the Materials Project or the Crystallography Open Database and relaxing it with the learned potential PET-OMat"}, "values": {"plasma_frequency_eV": 0.97, "rms_fermi_velocity_1e5_m_per_s": 1.28, "resistivity_times_mean_free_path_1e-16_ohm_m2": 76.0, "spin_polarisation_of_current_percent": -95}, "ground_state": {"method": "r²SCAN", "program": "dft", "energy_above_hull_meV_per_atom": 21, "magnetic_order": "ferromagnetic"}, "notes_on_the_results": {"notes": ["The mean plasma frequency is 0.16 eV for the majority spin and 0.96 eV for the minority spin, which add in squares. In these sums the two spins have 0.02 and 0.29 states per eV and atom, with root-mean-square velocities of 0.88 and 1.30 × 10⁵ m/s. With one relaxation time, the current's spin polarisation is 95%, in favour of the minority spin.", "The remaining notes are on the crystal's structure and ground state.", "The Ag ions lie on a symmetry axis and, by a rough count from the net moment, may have their d level partly filled, and no run started from a Jahn–Teller distortion that alternates from ion to ion. So r²SCAN could have missed a gap that needs such a distortion, or an order of the orbitals or charges."]}, "run_times": {"this_property": ["r²SCAN single point with band energies, 5 runs (16 atoms, 500 k-points, spin-polarised): from 18 s (bands at 28 k-points) to 84 s (bands at 320 k-points) on 16 vCPUs (AMD EPYC), summing to 4.0 min.", "BoltzTraP2, band interpolation and Boltzmann transport, 3 runs (16 atoms, 12 bands): from 4 s (28 irreducible k-points) to 4 s (110 irreducible k-points) on 4 vCPUs (Intel Xeon), summing to 12 s.", "Together these used 65 vCPU-minutes."]}}